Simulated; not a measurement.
{"formula": "La2ZnS4", "space_group": "P2_1/m", "property": "elastic stiffness", "method": {"name": "r²SCAN, from the stresses under small strains with the atoms relaxed, at 0 K", "program": "dft", "known_error": "In our tests of r²SCAN on semiconductors and insulators without moments, the bulk modulus was typically 6% from the measured one (167 crystals), and the shear modulus 4%, mostly too high (57)."}, "caution": "Some of these results are doubtful; see the notes after them.", "values": {"bulk_modulus_GPa": null, "shear_modulus_GPa": null, "young_modulus_GPa": null, "poisson_ratio": null, "elastically_stable": null, "elastic_constants_GPa": null, "density_g_per_cm3": 4.71}, "structure": {"cell": {"a": 6.579, "b": 6.622, "c": 8.023, "beta": 108.01}, "sites": [["La", "2e", 0.2214, 0.25, 0.0553], ["La", "2e", 0.2507, 0.25, 0.5633], ["Zn", "2e", 0.7575, 0.25, 0.1931], ["S", "2e", 0.5586, 0.25, 0.3823], ["S", "2e", 0.5623, 0.25, 0.9005], ["S", "4f", 0.0053, 0.5074, 0.257]], "relaxed_in": "r²SCAN", "starting_structure": "a calculated one from the Alexandria database"}, "ground_state": {"method": "r²SCAN", "program": "dft", "energy_above_hull_meV_per_atom": 83, "magnetic_order": "none"}, "notes_on_the_results": {"notes": ["A strain of about 1% moves atoms by up to 0.18 Å, too far for the stresses to be taken as linear in it, so there are no reliable elastic constants. The crystal is very soft along that motion, or unstable. Atoms of the site S1, counting that element's sites in the structure's order, move furthest, one of them roughly along b, under the strain ε₂ = +1%, ε₄ = −1.5% (x along a and y in the plane of a and b).", "A linear fit to the stresses all the same gives, in GPa, C₁₁ = 102, C₁₂ = 27.1, C₁₃ = 43.9, C₂₂ = 56.1, C₂₃ = 29.9, C₃₃ = 149, C₄₄ = 18.2, C₅₅ = 44.2, C₆₆ = −20.1, C₁₅ = −17.2, C₂₅ = 2.5, C₃₅ = −0.8, C₄₆ = −19.2 (atoms relaxed under strains of about 1%, x along a and y in the plane of a and b). By those the crystal would be mechanically unstable, but such a fit can't show that it is. These numbers may be far off, and don't count as results.", "The remaining notes are on the crystal's structure and ground state.", "Another structure of this formula, one built by analogy with a form of Y₂ZnS₄, in space group Pnma, lies 16 meV per atom below the crystal.", "At its size, the gap in r²SCAN is typically 20 to 40% too narrow, by our tests, and can be under half the real one."]}, "run_times": {"this_property": ["r²SCAN relaxation in a fixed cell for the elastic constants, 8 runs (14 atoms, 60 k-points): from 11 s (4 steps) to 35 s (6 steps) on 16 vCPUs (Intel Xeon), summing to 3.2 min."]}}